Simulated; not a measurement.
{"formula": "Cu2CdGeSeS3", "space_group": "Cm", "property": "phonon spectrum", "method": {"name": "harmonic phonons by finite displacements in r²SCAN", "program": "The DFT code for the forces and phonopy 4.13 for the dynamical matrices, with our own scripts for the force constants, their interpolation and the sums", "known_error": "In our tests of r²SCAN on insulators without moments, the highest optical frequency at Γ, without any longitudinal shift, was typically 1.3% from the measured one (91 crystals) and the entropy at 298 K 1.2% (62), with nine in ten within about 6 and 4%, but one soft polar mode was 30% too low. Those tests had phonopy's usual interpolation, and not this one, which hasn't been tested against measurement. It's least sure for the softest sound waves, which it can make too stiff or too soft, and so for the displacements, above all in layers, chains or molecules."}, "notes": ["The force constants are from frozen waves at 6 distinct wavevectors, on a superlattice that is at least 11 Å across.", "The LO–TO splitting is from Born charges and ε∞ found by perturbation theory with r²SCAN.", "The optical frequencies at Γ are without the shift of the longitudinal modes.", "The sums over the modes are given whether or not the crystal survives to each temperature, and leave out anharmonicity and thermal expansion.", "An instability between the calculated wavevectors could be missed, as could a weak one to a uniform strain.", "The Debye temperature is that of a Debye spectrum with the same mean frequency, and can lie far from the usual one, which rests on the sound waves.", "Wavevectors q are in the reciprocal axes of the conventional cell. After ≡ comes the shortest equivalent one.", "The remaining notes are on the crystal's structure and ground state.", "r²SCAN puts Cu's and Ag's filled d levels too high, so such a compound's gap is typically 0.6 to 1.1 eV too narrow, and can close."], "values": {"has_imaginary_modes": false, "highest_frequency_cm-1": 378, "optical_frequencies_at_gamma_cm-1": [57, 57, 76, 79, 102, 106, 137, 156, 157, 179, 192, 252, 254, 255, 270, 278, 283, 292, 337, 347, 364], "highest_longitudinal_frequency_at_gamma_cm-1": 377, "frequencies_at_zone_boundary_cm-1": {"q = (1, 0, 1/2)": [48, 49, 54, 57, 63, 69, 88, 92, 133, 137, 154, 160, 181, 187, 244, 245, 252, 276, 282, 285, 297, 342, 346, 372], "q = (1/2, 1/2, 1/2)": [49, 54, 67, 72, 74, 87, 94, 95, 122, 134, 143, 158, 179, 184, 244, 250, 266, 273, 279, 285, 288, 340, 358, 371], "q = (1/2, 1/2, 0)": [50, 55, 67, 71, 73, 88, 93, 99, 118, 130, 149, 158, 177, 187, 241, 246, 266, 274, 280, 282, 296, 339, 363, 363], "q = (1, 0, 0) ≡ (0, 1, 0)": [51, 52, 52, 56, 61, 68, 87, 91, 132, 140, 149, 162, 177, 183, 252, 255, 258, 272, 274, 283, 301, 342, 347, 374], "q = (0, 0, 1/2)": [51, 51, 60, 62, 67, 68, 88, 97, 115, 129, 160, 161, 181, 186, 238, 253, 263, 269, 277, 290, 293, 341, 351, 378]}, "dispersion_cm-1": {"(ζ, 0, 0)": {"ζ = 0": [0, 0, 0, 57, 58, 76, 79, 102, 105, 139, 156, 158, 179, 193, 253, 255, 259, 270, 282, 292, 293, 344, 347, 364], "ζ = 1/4*": [27, 30, 57, 59, 64, 75, 81, 101, 103, 140, 156, 157, 180, 190, 246, 254, 266, 269, 282, 288, 291, 346, 348, 364], "ζ = 1/2*": [43, 47, 58, 65, 73, 82, 95, 95, 111, 139, 155, 155, 180, 186, 241, 253, 266, 274, 281, 281, 292, 347, 349, 367], "ζ = 3/4*": [48, 52, 56, 65, 66, 75, 88, 90, 129, 139, 151, 159, 178, 184, 247, 252, 261, 273, 276, 284, 296, 344, 348, 372], "ζ = 1": [51, 52, 52, 56, 61, 68, 87, 91, 132, 140, 149, 162, 177, 183, 252, 255, 258, 272, 274, 283, 301, 342, 347, 374]}, "(0, ζ, 0)": {"ζ = 0": [0, 0, 0, 57, 58, 77, 79, 102, 106, 137, 157, 159, 181, 192, 252, 254, 270, 271, 278, 283, 292, 337, 364, 366], "ζ = 1/4*": [21, 30, 49, 57, 60, 76, 82, 99, 105, 137, 156, 158, 181, 190, 252, 254, 260, 271, 281, 287, 294, 336, 362, 367], "ζ = 1/2*": [39, 52, 57, 61, 72, 86, 87, 91, 106, 138, 150, 160, 179, 186, 248, 254, 257, 271, 279, 290, 297, 335, 359, 370], "ζ = 3/4*": [49, 55, 57, 61, 63, 75, 84, 93, 124, 138, 148, 163, 177, 184, 249, 255, 258, 270, 276, 287, 300, 338, 352, 373], "ζ = 1": [51, 52, 52, 56, 61, 68, 87, 91, 132, 140, 149, 162, 177, 183, 252, 255, 258, 272, 274, 283, 301, 342, 347, 374]}, "(0, 0, ζ)": {"ζ = 0": [0, 0, 0, 57, 57, 76, 79, 102, 105, 139, 156, 158, 179, 192, 252, 254, 255, 270, 283, 290, 292, 338, 347, 374], "ζ = 1/8*": [20, 20, 33, 57, 57, 75, 79, 101, 104, 139, 157, 158, 180, 191, 249, 255, 258, 270, 282, 289, 292, 339, 348, 374], "ζ = 1/4*": [37, 38, 56, 58, 62, 72, 82, 98, 102, 139, 160, 160, 180, 189, 244, 254, 261, 270, 280, 289, 292, 340, 349, 376], "ζ = 3/8*": [48, 48, 59, 60, 67, 69, 90, 98, 102, 135, 160, 161, 181, 187, 240, 253, 263, 269, 277, 290, 293, 341, 350, 377], "ζ = 1/2": [51, 51, 60, 62, 67, 68, 88, 97, 115, 129, 160, 161, 181, 186, 238, 253, 263, 269, 277, 290, 293, 341, 351, 378]}}, "density_of_states": {"bin_width_cm-1": 20, "percent_of_modes": [0, 1, 10, 12, 10, 2, 6, 8, 4, 5, 0, 0, 9, 10, 9, 0, 2, 6, 5]}, "mean_frequency_cm-1": 185, "mean_frequency_by_element_cm-1": {"Cu": 113, "Cd": 97, "Ge": 199, "Se": 159, "S": 266}, "debye_temperature_of_the_mean_frequency_K": 355, "widest_gap_cm-1": 41, "branch_groups": [{"branches": 12, "range_cm-1": [0, 163], "kinetic_energy_percent": {"Cu": 44, "Cd": 21, "Ge": 14, "S": 11}}, {"branches": 2, "range_cm-1": [177, 197], "kinetic_energy_percent": {"Se": 64, "Cu": 16, "Cd": 11}}, {"branches": 7, "range_cm-1": [238, 301], "kinetic_energy_percent": {"S": 77}}, {"branches": 3, "range_cm-1": [335, 378], "kinetic_energy_percent": {"S": 75, "Ge": 24}}], "zero_point_energy_meV_per_atom": 34.4, "vibrational_free_energy_meV_per_atom": {"50 K": 34, "100 K": 29, "200 K": 9, "298 K": -21, "600 K": -155, "1000 K": -392}, "vibrational_entropy_J_per_K_mol_atoms": {"50 K": 4.7, "100 K": 12.4, "200 K": 24.9, "298 K": 33.7, "600 K": 50.4, "1000 K": 63.0}, "isochoric_heat_capacity_J_per_K_mol_atoms": {"50 K": 7.8, "100 K": 14.7, "200 K": 21.0, "298 K": 23.0, "600 K": 24.4, "1000 K": 24.8}, "isochoric_specific_heat_at_298_K_J_per_g_K": 0.377, "mean_on_site_force_constant_N_per_m": {"Cu": 60, "Cd": 89, "Ge": 218, "Se": 139, "S": 147}, "rms_displacement_along_one_axis_at_298_K_Å": {"Cu": 0.13, "Cd": 0.123, "Ge": 0.089, "Se": 0.1, "S": 0.099}, "rms_displacement_along_one_axis_at_0_K_Å": {"Cu": 0.054, "Cd": 0.046, "Ge": 0.041, "Se": 0.043, "S": 0.051}, "rms_displacement_by_axis_at_298_K_Å": {"Cu": {"a": 0.126, "b": 0.132, "c": 0.128}, "Cd": {"a": 0.118, "b": 0.118, "c": 0.128}, "Ge": {"a": 0.089, "b": 0.091, "c": 0.087}, "Se": {"a": 0.096, "b": 0.104, "c": 0.106}, "S": {"a": 0.099, "b": 0.099, "c": 0.096}}}, "structure": {"cell": {"a": 7.872, "b": 7.862, "c": 6.581, "beta": 126.17}, "sites": [["Cu", "4b", 0, 0.2353, 0], ["Cd", "2a", 0.4909, 0, 0.4775], ["Ge", "2a", 0.9838, 0, 0.4829], ["Se", "2a", 0.3571, 0, 0.762], ["S", "2a", 0.8914, 0, 0.7488], ["S", "4b", 0.3561, 0.2743, 0.2184]], "relaxed_in": "r²SCAN", "starting_structure": "a calculated one from the Open Quantum Materials Database"}, "ground_state": {"method": "r²SCAN", "program": "dft", "energy_above_hull_meV_per_atom": 14, "magnetic_order": "none"}, "notes_on_the_results": {"notes": ["For the interpolation, each force constant, apart from the dipoles' part, which is summed by Ewald's method, is shared among its pair's periodic images, with weights that fall as the seventh power of their distance, and the shares are then adjusted to meet Born and Huang's conditions of rotational invariance and zero stress. That leaves the modes at the superlattice's own wavevectors as they were calculated.", "The zone's boundary is listed only where a wave doubles the cell. The softest mode there has 56% of its kinetic energy on Cd and 25% on Se. Cd moves furthest.", "The dispersion's lines are in the reciprocal axes of the conventional cell, and run from Γ up to the wave that doubles the primitive cell. A point with * is interpolated, which is least sure for the lowest branches, and can make a real mode imaginary, or an imaginary one real. At ζ = 0 the longitudinal modes have their shift for that direction."]}, "run_times": {"this_property": ["r²SCAN single point (8 atoms, 384 k-points): 67 s on 4 vCPUs (AMD EPYC).", "r²SCAN single point, 120 runs: from 19 s (8 atoms, 384 k-points) to 71 s (16 atoms, 192 k-points) on 16 vCPUs (AMD EPYC), summing to 84 min.", "r²SCAN DFPT permittivity and Born charges with their ground state (8 atoms, 245 k-points, further k-points of its own for the field's response): 9.6 min on 4 vCPUs (Intel Xeon Platinum 8488C).", "phonopy, phonon spectrum and thermal properties from given force constants (8 atoms): 2 s on 4 vCPUs (Intel Xeon).", "phonopy, phonon spectrum and thermal properties from given force constants (8 atoms): 12 s on 1 vCPU (Intel Xeon).", "phonopy, phonon density of states from given force constants (8 atoms): 5 s on 1 vCPU (Intel Xeon).", "phonopy, phonon dispersion from given force constants (8 atoms): 1 s on 1 vCPU (Intel Xeon).", "Together these used 23 vCPU-hours."]}}